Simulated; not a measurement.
{"formula": "Ba6SrZr(BO3)6", "space_group": "R-3", "property": "point defect", "of": {"defect": "Ni on Zr's site"}, "method": {"name": "HSE06 supercell at one k-point, with the atoms held where r²SCAN left them after a search in PBEsol, and corrected for its size", "program": "VASP 6.6.1, with our DFT code for the band gap and the permittivities, and pydefect 0.10.1 for the correction", "known_error": "Twelve levels of V to Ni in five semiconductors, none an oxide or halide, lay 0.2 eV too near the valence band on average and up to 0.75."}, "notes": ["Charges from 0 to −4 were calculated, in a supercell of 64 atoms whose images lie 9.9 Å apart. There, at one mean-value k-point, away from Γ, VASP relaxed 26 defect structures with PBEsol, and then, with r²SCAN, the best at each charge that the defect held. A relaxation stops, often at its first step in the second functional, once it is predicted to gain under 4 meV more in the first or 8 meV in the second, and that gain is counted. One that runs out of steps may have up to 50 meV left. The size correction (after Kumagai and Oba) uses a static permittivity of 11.6 to 12.1 by axis.", "VASP then ran HSE06 on five of the defect's structures and on the perfect cell, with the atoms held. Those are the states that were stable in r²SCAN or might become so, with any other spin that lay lowest in PBEsol but that neither of the two could hold, and the hybrid hasn't tested any other charge. The valence-band top is the perfect cell's highest level, moved by r²SCAN's step from its k-point to the true top, and the gap of 5.9 eV is HSE06's by our DFT code.", "Only the nearest neighbours are listed, so longer bonds may be left out.", "The remaining notes are on the crystal's structure and ground state.", "The gap in r²SCAN is typically 20 to 30% too narrow, by our tests."], "caution": "Some of these results are doubtful; see the notes after them.", "values": {"host_band_gap_eV": 5.88, "stable_charges": [0, -1, -2, -3, -4], "further_charges_may_be_stable": true, "transition_levels": [{"charges": "0/-1", "above_valence_band_eV": 0.94, "below_conduction_band_eV": 4.94}, {"charges": "-1/-2", "above_valence_band_eV": 1.38, "below_conduction_band_eV": 4.49}, {"charges": "-2/-3", "above_valence_band_eV": 5.32, "below_conduction_band_eV": 0.55}, {"charges": "-3/-4", "above_valence_band_eV": 5.36, "below_conduction_band_eV": 0.52}]}, "structure": {"cell": {"a": 12.982, "c": 9.627}, "sites": [["Ba", "18f", 0.0371, 0.4678, 0.3092], ["Sr", "3a", 0, 0, 0], ["Zr", "3b", 0, 0, 0.5], ["B", "18f", 0.0596, 0.1925, 0.2433], ["O", "18f", 0.0092, 0.2575, 0.1995], ["O", "18f", 0.0377, 0.8692, 0.1605], ["O", "18f", 0.0423, 0.1517, 0.3822]], "relaxed_in": "r²SCAN", "starting_structure": "a calculated one from the Materials Cloud three-dimensional crystals database, as copied in the data set Massive Atomic Diversity"}, "ground_state": {"method": "r²SCAN", "program": "our DFT code", "energy_above_hull_meV_per_atom": 0, "magnetic_order": "none"}, "notes_on_the_results": {"notes": ["As the Fermi level rises through the gap, the defect's charge goes from 0 to −1, then −2, then −3, then −4. (0/−1) lies 0.94 eV above the valence-band top and 4.94 eV below the conduction-band bottom. (−1/−2) lies 1.38 eV above the valence-band top and 4.49 eV below the conduction-band bottom. (−2/−3) lies 5.32 eV above the valence-band top and 0.55 eV below the conduction-band bottom. (−3/−4) lies 5.36 eV above the valence-band top and 0.52 eV below the conduction-band bottom. No positive state was found to be stable in the gap.", "Counting from the valence-band top, the study from r²SCAN's energies, in the same gap, has (0/−1) at 1.69 eV; (−1/−2) at 2.05 eV; (−2/−3) at 5.30 eV; (−3/−4) at 5.49 eV.", "At a charge of −2, with two unpaired electrons and 88% of the atoms' spin on one Ni, it has 6 O at 2.14 Å, where Zr had 6 O at 2.09 Å. At a charge of −3, with one unpaired electron and 93% of the atoms' spin on one Ni, it has 4 O at 2.11 to 2.14 Å, where Zr had 6 O at 2.09 Å (of which 2 O are now 2.99 Å away), and 2 O atoms have moved 1.0 Å away from the defect's site. At a charge of −1, with one unpaired electron and 70% of the atoms' spin on one Ni, it has 6 O at 1.98 to 2.18 Å, where Zr had 6 O at 2.09 Å. At a charge of −4, with two unpaired electrons and 92% of the atoms' spin on one Ni and one Zr, it has 3 O at 1.96 to 2.00 Å, where Zr had 6 O at 2.09 Å (of which 3 O are now 3.07 to 3.27 Å away), and lies 1.0 Å off the site. At a charge of 0, it has 6 O at 1.95 Å, where Zr had 6 O at 2.09 Å.", "Where Ni has a partly filled d or f shell, its levels are less sure, since its structures and spins come from semilocal functionals, and a hybrid too can misplace such a shell. No run was made at a positive charge, since the search stops where PBEsol shows no level of the defect's own for more holes, so such a state isn't ruled out.", "The charge −3 is stable by only 0.02 eV, which is within this method's error, so it may not be stable at all. In the study in r²SCAN, the last electron at a charge of −3 and −4 is bound hardly more deeply, if at all, than one that traps itself in the perfect crystal, which gains 1.08 eV with its self-interaction avoided. So it may belong or pass to the host, and those charges may not be stable. HSE06 often makes so wide a gap too narrow, by a few tenths of an eV or, in the widest, by over 2 eV, so levels may lie further from one edge or both than is given, and one just inside the true gap may be missed."]}, "run_times": {"this_property": ["Our DFT code, r²SCAN single point (32 atoms, 3×3×3 k-mesh): 8 s on 4 vCPUs (AMD EPYC).", "Our DFT code, HSE06 single point with band energies (32 atoms, 3×3×3 k-mesh, bands at 2 k-points): 2.4 min on 16 vCPUs (AMD EPYC).", "Our DFT code, r²SCAN single point with band energies (32 atoms, 54 k-points, bands at 4 k-points): 21 s on 4 vCPUs (Intel Xeon 6975P-C).", "Our DFT code, r²SCAN DFPT Γ-point phonons, permittivity and Born charges with their ground state (32 atoms, 3×3×3 k-mesh, further k-points of its own for the field's response): 65 s on 16 vCPUs (AMD EPYC).", "pydefect, finite-size charge corrections, 32 runs: 2 to 3 s each on 4 vCPUs, summing to 75 s.", "Its runs, timed or not, include those on the perfect crystal, and the semilocal search for the defect's structures."]}}